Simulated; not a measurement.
{"formula": "Rb3Na2NpO6", "space_group": "C2/m", "property": "band gap", "method": {"name": "HSE06, without phonons or spin–orbit coupling, but for the values that name the coupling", "program": "dft", "known_error": "In our three tests on gaps that end in an empty f level, HSE06 without spin–orbit coupling lay 0 to 1.1 eV above the measured optical gap."}, "notes": ["The change that spin–orbit coupling makes to the gap is from HSE06 made self-consistent with it.", "Coordinates of k are in the reciprocal axes of the conventional cell."], "structure": {"cell": {"a": 6.069, "b": 10.518, "c": 6.609, "beta": 106.95}, "sites": [["Rb", "2a", 0, 0, 0], ["Rb", "4g", 0, 0.3205, 0], ["Na", "4h", 0, 0.1665, 0.5], ["Np", "2d", 0, 0.5, 0.5], ["O", "4i", 0.2909, 0, 0.6916], ["O", "8j", 0.1995, 0.3625, 0.68]], "relaxed_in": "r²SCAN", "starting_structure": "a calculated one from the Alexandria database"}, "values": {"band_gap_eV": 3.3, "gap_type": "indirect, but nearly direct", "valence_top_at": "zone-boundary point k = (0, 1, 0)", "conduction_bottom_at": "zone-boundary point k = (0, 1, 0.5)", "least_direct_gap_eV": 3.32, "least_direct_gap_at": "zone-boundary point k = (0, 1, 0)", "band_gap_with_spin_orbit_eV": 2.88, "least_direct_gap_with_spin_orbit_eV": 2.91}, "ground_state": {"method": "r²SCAN", "program": "dft", "energy_above_hull_meV_per_atom": 30, "band_gap_eV": 1.56, "band_gap_with_spin_orbit_eV": 1.19, "magnetic_order": "none"}, "run_times": {"this_property": ["HSE06 single point with band energies, 2 runs (12 atoms): 40 s (3×3×3 k-mesh, bands at 2 k-points) and 96 s (48 k-points, bands at 5 k-points) on 16 vCPUs (Intel Xeon).", "HSE06+SOC single point with band energies (12 atoms, 3×3×3 k-mesh, bands at 2 k-points): 2.9 min on 16 vCPUs (Intel Xeon).", "Together these used 83 vCPU-minutes."]}}